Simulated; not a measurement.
{"case": "H as an interstitial at the interface of GaAs on Ge(001)", "method": "The results below are calculated by density functional theory, and not measured. Each follows the name of its functional. The learned potential PET-MAD relaxed 137 starting structures. From its lowest, the roomiest holes and displacements of the best, r²SCAN in our DFT code (PAW, 500 eV, Gaussian smearing of 0.1 eV) relaxed 33 to 0.02 eV/Å on a shifted 3×3 k-mesh, and gave the listed sites' values on 7×7. The cell keeps the clean superlattice's size. HSE06, also in our DFT code, ran on the whole cell at r²SCAN's structures. Its value is its difference from r²SCAN on 2×2, added to r²SCAN's. Taking that on 2×2 with another shift instead moves the energies and shifts that are given by up to 0.05 eV. Band edges are the bulk crystal's in the same functional, placed in the cell by the potential at its atoms. For the lower density, only each region's lowest site, and any undistorted rival of a distorted one, were relaxed again by r²SCAN in a wider cell, with spin where they had it and values on 4×4. The meshes leave a change of under about 0.03 eV between the densities unresolved. A site has spin only where a moment is given. Nothing has spin–orbit coupling.", "check_against_measurements": "Eight partition energies, of B, P and As between Si or Ge and SiGe and of Be and Zn at junctions on GaAs and InP, were compared with values worked out from measured concentrations, after scaling to the measured alloy where that differed. r²SCAN had the preferred side right in all eight and missed them by 0.05 eV (root mean square), and HSE06 by 0.07 eV, against 0.12 eV for guessing no preference. Arsenic was tested only against Ge, and the values on Si are means over two ordered alloys, of which that with 25% Ge gave P no preference. No measurement tested the segregation energies to the interface itself, the shifts, the offsets, any interstitial, any other dopant or host, or any other sort of junction.", "numerical_checks": "In 13 cases at such junctions, r²SCAN single points in VASP came within 0.02 eV of our DFT code's for one segregation energy each and any shift, and a finer k-mesh moved those by up to 0.02 eV. A longer search found no lower site for that energy. In eight more, with Li, Na, Cu, Br, Tl, Pb, Sc and Cd, r²SCAN in VASP came within 0.03 eV.", "limits": "This is one ordered interface at 0 K, with one dopant atom in each cell. It has no steps, dislocations, vacancies, clusters or second phases, which can dominate a real sample, and nothing tests whether so much of the dopant would dissolve.", "interface": "Calculated figures here are r²SCAN's, unless another method is named. The cell is a coherent (001) superlattice of 28 Å of Ge and 28 Å of GaAs, in the diamond and zinc-blende structures, at r²SCAN's lattice constant of Ge (a = 5.676 Å). The GaAs is stretched by 0.2% in the plane. Each interface has one plane of Ge and Ga in a chequered pattern, between a plane of Ge and one of As, which keeps it neutral. In r²SCAN the clean cell has a gap of only 0.23 eV on a k-mesh through Γ, so a small shift of the bands can move charge between the layers. The atoms and the period were relaxed in r²SCAN from the ideal lattice's sites. No other arrangement was tried, and there are no dislocations.", "definitions": "The segregation energy is that of the cell with H on the lowest site found at the interface, less that with it on the lowest found in one side's interior, both as an interstitial. It is negative where the dopant prefers the interface, which reaches from about 3.5 Å under the boundary to 3.6 Å over it. The boundary is the height at which Ge, below, meets GaAs. The energies in sites count from that lowest site at the interface. Every cell is neutral and has one dopant, so in an interior too the dopants form a sheet. Its carriers can pass to the other side, 1 to 2 nm away, so that reference isn't a bulk crystal's at a set Fermi level. The shift is the rise that the dopant gives to the bands of GaAs against those of Ge, from the electrostatic potential at each side's deep atoms, followed along its slope to the boundary. Only one of the cell's two interfaces is doped. An offset is the edge of GaAs less that of Ge. H was also tried in place of Ge, with DFT only where the potential put that near the lowest. Sites that replace different atoms are compared at the chemical potentials that the crystals Ge and GaAs set. It wasn't tried in place of Ga or As, where it may lie lower.", "warnings": ["Some of these results are doubtful; see the notes after them."], "dopant_density_in_1e14_per_cm2": 1.55, "segregation_energy_eV": {"from the interior of Ge": {"r2SCAN": -0.12, "HSE06": -0.13}, "from the interior of GaAs": {"r2SCAN": -0.42, "HSE06": -0.45}}, "band_offset_shift_eV": {"r2SCAN": null, "HSE06": null}, "lowest_site_at_the_interface": {"relaxed_in": "r2SCAN", "place": "the interface", "sort": "as an interstitial", "height_over_the_boundary_A": -0.6, "neighbours": "1 Ge at 1.61 Å and 1 Ga at 1.68 Å"}, "partition_energy_eV": {"inside GaAs less inside Ge": {"r2SCAN": 0.3, "HSE06": 0.33}}, "band_offsets_eV": {"r2SCAN": {"clean": {"valence": -0.75, "conduction": -0.16}}, "HSE06": {"clean": {"valence": -0.8, "conduction": -0.23}}}, "at_a_lower_density_in_r2SCAN": {"dopant_density_in_1e14_per_cm2": 0.78, "segregation_energy_eV": {"from the interior of Ge": -0.17, "from the interior of GaAs": -0.52}, "band_offset_shift_eV": null, "neighbours_at_the_interface": "1 Ge at 1.59 Å and 1 Ga at 1.69 Å"}, "sites": [{"relaxed_in": "r2SCAN", "place": "the interior of Ge", "sort": "as an interstitial", "height_over_the_boundary_A": -14.8, "neighbours": "2 Ge at 1.67 to 1.68 Å", "counts_as_the_interface": false, "energy_eV": {"r2SCAN": 0.12, "HSE06": 0.13}}, {"relaxed_in": "r2SCAN", "place": "the interior of Ge", "sort": "as an interstitial", "height_over_the_boundary_A": -14.4, "neighbours": "1 Ge at 1.64 Å", "moment_muB": {"r2SCAN": null}, "counts_as_the_interface": false, "energy_eV": {"r2SCAN": null}}, {"relaxed_in": "r2SCAN", "place": "the interface", "sort": "as an interstitial", "height_over_the_boundary_A": -3.5, "neighbours": "2 Ge at 1.65 to 1.70 Å", "counts_as_the_interface": true, "energy_eV": {"r2SCAN": 0.07}, "band_offset_shift_eV": {"r2SCAN": null}}, {"relaxed_in": "r2SCAN", "place": "the interface", "sort": "as an interstitial", "height_over_the_boundary_A": -0.6, "neighbours": "1 Ge at 1.61 Å and 1 Ga at 1.68 Å", "counts_as_the_interface": true, "energy_eV": {"r2SCAN": 0.0, "HSE06": 0.0}, "band_offset_shift_eV": {"r2SCAN": null, "HSE06": null}}, {"relaxed_in": "r2SCAN", "place": "the interface", "sort": "as an interstitial", "height_over_the_boundary_A": -0.5, "neighbours": "2 Ge at 1.63 to 1.72 Å", "counts_as_the_interface": true, "energy_eV": {"r2SCAN": 0.14}, "band_offset_shift_eV": {"r2SCAN": null}}, {"relaxed_in": "r2SCAN", "place": "the interface", "sort": "as an interstitial", "height_over_the_boundary_A": 0.7, "neighbours": "1 Ge at 1.68 Å and 1 As at 1.71 Å", "moment_muB": {"r2SCAN": null}, "counts_as_the_interface": true, "energy_eV": {"r2SCAN": null}, "band_offset_shift_eV": {"r2SCAN": null}}, {"relaxed_in": "r2SCAN", "place": "the interior of GaAs", "sort": "as an interstitial", "height_over_the_boundary_A": 12.1, "neighbours": "1 Ga at 1.67 Å and 1 As at 1.69 Å", "counts_as_the_interface": false, "energy_eV": {"r2SCAN": 0.42, "HSE06": 0.45}}, {"relaxed_in": "r2SCAN", "place": "the interior of GaAs", "sort": "as an interstitial", "height_over_the_boundary_A": 13.4, "neighbours": "1 Ga at 1.67 Å and 1 As at 1.69 Å", "counts_as_the_interface": false, "energy_eV": {"r2SCAN": 0.42}}], "change_in_an_electrons_potential_energy": {"about": "In r²SCAN, with the dopant on that lowest site: the median over the other atoms in slices of 4 Å, against the deep atoms of Ge.", "height_over_the_boundary_A": [-25, -22, -18, -14, -10, -6, -2, 2, 6, 10, 14, 18, 22, 26, 28], "eV": [0.06, 0.05, 0.03, 0.0, -0.05, -0.14, -0.26, -0.18, -0.09, -0.03, 0.0, 0.03, 0.05, 0.06, 0.06]}, "why_null": ["For r²SCAN's shift, HSE06's shift, the lower density's shift and a shift in sites: the doped cell has a partly filled band or bent bands, so that the shift depends on where it's read.", "For an energy in sites and a shift in sites: a run gave no sound result."], "structures": {"about": "Cartesian positions in Å, both relaxed in r²SCAN. The doped one has the lowest site at the interface, and began from PET-MAD's relaxed structure. Atoms count from 1.", "cell": [[8.0271, 0.0, 0.0], [0.0, 8.0271, 0.0], [0.0, 0.0, 56.6825]], "boundary_z": 27.61, "clean": ["Ge 1.981 0.001 0.694", "Ge 5.995 4.014 0.694", "Ge 6.045 0.001 0.694", "Ge 2.031 4.014 0.694", "Ge 2.006 2.007 2.114", "Ge 6.020 6.021 2.114", "Ge 2.006 6.021 2.114", "Ge 6.020 2.007 2.114", "Ge 4.013 2.020 3.535", "Ge -0.001 6.034 3.535", "Ge 4.013 6.009 3.535", "Ge -0.001 1.995 3.535", "Ge -0.001 0.001 4.963", "Ge 4.013 4.015 4.963", "Ge 4.013 0.001 4.942", "Ge -0.001 4.015 4.942", "Ge 2.011 0.001 6.373", "Ge 6.024 4.015 6.373", "Ge 6.015 0.001 6.373", "Ge 2.001 4.015 6.373", "Ge 2.006 2.008 7.792", "Ge 6.020 6.022 7.792", "Ge 2.006 6.022 7.792", "Ge 6.020 2.008 7.792", "Ge 4.013 2.010 9.212", "Ge -0.001 6.024 9.212", "Ge 4.013 6.020 9.212", "Ge -0.001 2.007 9.212", "Ge -0.001 0.002 10.633", "Ge 4.013 4.015 10.633", "Ge 4.013 0.002 10.630", "Ge -0.001 4.015 10.630", "Ge 2.006 0.002 12.051", "Ge 6.020 4.015 12.051", "Ge 6.019 0.002 12.051", "Ge 2.005 4.015 12.052", "Ge 2.006 2.009 13.471", "Ge 6.019 6.022 13.471", "Ge 2.006 6.022 13.471", "Ge 6.019 2.009 13.471", "Ge 4.013 2.008 14.891", "Ge -0.001 6.021 14.891", "Ge 4.013 6.023 14.891", "Ge -0.001 2.009 14.891", "Ge -0.001 0.002 16.309", "Ge 4.013 4.015 16.309", "Ge 4.013 0.002 16.312", "Ge -0.001 4.015 16.312", "Ge 2.004 0.002 17.730", "Ge 6.017 4.015 17.730", "Ge 6.021 0.002 17.730", "Ge 2.008 4.015 17.730", "Ge 2.006 2.008 19.150", "Ge 6.019 6.022 19.150", "Ge 2.006 6.022 19.150", "Ge 6.019 2.008 19.150", "Ge 4.013 2.003 20.569", "Ge -0.001 6.017 20.569", "Ge 4.013 6.026 20.569", "Ge -0.001 2.013 20.569", "Ge -0.001 0.001 21.979", "Ge 4.013 4.015 21.979", "Ge 4.012 0.001 22.000", "Ge -0.001 4.015 22.000", "Ge 1.993 0.001 23.407", "Ge 6.007 4.014 23.407", "Ge 6.032 0.001 23.407", "Ge 2.018 4.014 23.407", "Ge 2.006 2.007 24.828", "Ge 6.019 6.021 24.828", "Ge 2.006 6.021 24.828", "Ge 6.019 2.007 24.828", "Ge 4.012 2.032 26.247", "Ge -0.001 6.046 26.247", "Ge 4.012 5.996 26.247", "Ge -0.001 1.982 26.247", "Ga -0.001 0.000 27.627", "Ga 4.013 4.014 27.627", "Ge 4.013 0.000 27.606", "Ge -0.001 4.014 27.606", "As 2.015 0.000 29.082", "As 6.029 4.013 29.082", "As 6.010 0.000 29.082", "As 1.997 4.013 29.082", "Ga 2.006 2.007 30.497", "Ga 6.020 6.020 30.497", "Ga 2.006 6.020 30.497", "Ga 6.019 2.006 30.497", "As 4.013 2.020 31.912", "As -0.001 6.034 31.912", "As 4.013 6.005 31.911", "As -0.001 1.992 31.912", "Ga -0.001 -0.001 33.339", "Ga 4.013 4.013 33.339", "Ga 4.013 -0.001 33.315", "Ga -0.001 4.013 33.315", "As 2.012 -0.001 34.741", "As 6.025 4.013 34.741", "As 6.014 -0.001 34.741", "As 2.001 4.013 34.741", "Ga 2.006 2.006 36.155", "Ga 6.020 6.019 36.155", "Ga 2.006 6.019 36.155", "Ga 6.020 2.006 36.155", "As 4.013 2.007 37.570", "As -0.001 6.021 37.570", "As 4.013 6.017 37.570", "As -0.001 2.004 37.570", "Ga 0.000 -0.001 38.985", "Ga 4.013 4.012 38.985", "Ga 4.013 -0.001 38.982", "Ga 0.000 4.012 38.982", "As 2.007 -0.001 40.398", "As 6.020 4.012 40.398", "As 6.019 -0.001 40.398", "As 2.006 4.012 40.398", "Ga 2.007 2.005 41.812", "Ga 6.020 6.019 41.812", "Ga 2.007 6.019 41.812", "Ga 6.020 2.005 41.812", "As 4.013 2.005 43.226", "As 0.000 6.018 43.226", "As 4.013 6.019 43.226", "As 0.000 2.006 43.226", "Ga 0.000 -0.001 44.639", "Ga 4.013 4.012 44.639", "Ga 4.013 -0.002 44.641", "Ga 0.000 4.012 44.641", "As 2.005 -0.001 46.054", "As 6.019 4.012 46.054", "As 6.022 -0.001 46.054", "As 2.008 4.012 46.054", "Ga 2.007 2.005 47.468", "Ga 6.020 6.019 47.468", "Ga 2.007 6.019 47.468", "Ga 6.020 2.005 47.468", "As 4.013 2.000 48.882", "As 0.000 6.014 48.882", "As 4.013 6.025 48.882", "As 0.000 2.011 48.882", "Ga 0.000 -0.001 50.284", "Ga 4.013 4.013 50.284", "Ga 4.013 -0.001 50.309", "Ga 0.000 4.013 50.309", "As 1.992 -0.001 51.712", "As 6.006 4.013 51.712", "As 6.034 -0.001 51.712", "As 2.021 4.013 51.712", "Ga 2.006 2.006 53.127", "Ga 6.020 6.020 53.127", "Ga 2.006 6.020 53.127", "Ga 6.020 2.006 53.127", "As 4.013 1.998 54.542", "As 0.000 6.011 54.542", "As 4.013 6.029 54.542", "As 0.000 2.016 54.542", "Ga 0.000 0.000 55.997", "Ga 4.013 4.014 55.997", "Ge 4.013 0.000 56.018", "Ge 0.000 4.014 56.018"], "doped": ["Ge 1.981 0.000 0.696", "Ge 5.994 4.014 0.696", "Ge 6.044 0.000 0.696", "Ge 2.031 4.014 0.696", "Ge 2.006 2.007 2.111", "Ge 6.019 6.021 2.111", "Ge 2.006 6.021 2.111", "Ge 6.019 2.007 2.111", "Ge 4.013 2.020 3.528", "Ge -0.001 6.034 3.528", "Ge 4.013 6.009 3.529", "Ge -0.001 1.995 3.528", "Ge -0.001 0.001 4.953", "Ge 4.013 4.015 4.954", "Ge 4.013 0.001 4.932", "Ge -0.001 4.014 4.932", "Ge 2.011 0.002 6.359", "Ge 6.025 4.015 6.359", "Ge 6.015 0.002 6.359", "Ge 2.001 4.015 6.359", "Ge 2.006 2.008 7.775", "Ge 6.020 6.022 7.774", "Ge 2.006 6.022 7.774", "Ge 6.020 2.008 7.775", "Ge 4.013 2.011 9.190", "Ge 0.000 6.024 9.192", "Ge 4.013 6.020 9.189", "Ge 0.000 2.007 9.192", "Ge 0.000 0.002 10.610", "Ge 4.013 4.016 10.607", "Ge 4.013 0.001 10.603", "Ge 0.000 4.016 10.607", "Ge 2.009 0.002 12.022", "Ge 6.019 4.016 12.023", "Ge 6.018 0.001 12.022", "Ge 2.007 4.016 12.023", "Ge 2.009 2.009 13.437", "Ge 6.018 6.023 13.440", "Ge 2.008 6.023 13.440", "Ge 6.017 2.008 13.437", "Ge 4.013 2.010 14.859", "Ge 0.000 6.023 14.853", "Ge 4.013 6.023 14.861", "Ge 0.000 2.008 14.847", "Ge 0.000 0.005 16.265", "Ge 4.013 4.015 16.277", "Ge 4.013 0.004 16.278", "Ge 0.000 4.012 16.263", "Ge 2.000 0.005 17.689", "Ge 6.026 4.013 17.686", "Ge 6.027 0.005 17.689", "Ge 2.001 4.013 17.686", "Ge 2.001 2.010 19.110", "Ge 6.031 6.022 19.098", "Ge 1.995 6.022 19.098", "Ge 6.025 2.010 19.110", "Ge 4.013 2.008 20.516", "Ge 0.000 6.021 20.534", "Ge 4.013 6.029 20.485", "Ge 0.000 2.016 20.539", "Ge 0.000 0.003 21.952", "Ge 4.013 4.035 21.905", "Ge 4.013 -0.010 21.921", "Ge 0.000 4.020 21.970", "Ge 2.013 -0.017 23.356", "Ge 5.988 4.035 23.356", "Ge 6.014 -0.017 23.356", "Ge 2.038 4.035 23.356", "Ge 2.087 2.005 24.745", "Ge 5.996 6.026 24.810", "Ge 2.030 6.025 24.810", "Ge 5.939 2.005 24.745", "Ge 4.013 2.046 26.273", "Ge 0.000 6.013 26.188", "Ge 4.013 5.987 26.260", "Ge -0.001 2.334 25.960", "Ga 0.000 -0.327 27.885", "Ga 4.013 4.023 27.669", "Ge 4.013 -0.007 27.618", "Ge 0.000 4.064 27.678", "As 2.057 -0.014 29.169", "As 5.990 4.013 29.138", "As 5.970 -0.014 29.169", "As 2.037 4.013 29.138", "Ga 2.012 2.019 30.565", "Ga 5.991 5.995 30.582", "Ga 2.035 5.994 30.581", "Ga 6.015 2.019 30.564", "As 4.014 2.007 31.980", "As 0.000 6.025 31.959", "As 4.013 6.005 32.014", "As 0.000 1.991 31.965", "Ga 0.000 -0.008 33.392", "Ga 4.013 3.997 33.414", "Ga 4.013 0.001 33.408", "Ga 0.000 4.011 33.377", "As 2.000 -0.002 34.808", "As 6.028 4.005 34.804", "As 6.026 -0.002 34.808", "As 1.998 4.005 34.804", "Ga 1.999 2.002 36.221", "Ga 6.024 6.015 36.215", "Ga 2.002 6.015 36.215", "Ga 6.027 2.002 36.221", "As 4.013 2.003 37.622", "As -0.001 6.015 37.630", "As 4.013 6.015 37.621", "As -0.001 2.004 37.637", "Ga -0.001 -0.006 39.041", "Ga 4.013 4.009 39.034", "Ga 4.013 -0.005 39.034", "Ga -0.001 4.011 39.045", "As 2.008 -0.005 40.447", "As 6.017 4.010 40.449", "As 6.018 -0.005 40.447", "As 2.009 4.010 40.449", "Ga 2.007 2.002 41.858", "Ga 6.018 6.016 41.859", "Ga 2.008 6.016 41.859", "Ga 6.018 2.002 41.858", "As 4.013 2.002 43.269", "As -0.001 6.016 43.267", "As 4.013 6.018 43.270", "As -0.001 2.003 43.266", "Ga -0.001 -0.004 44.676", "Ga 4.012 4.009 44.678", "Ga 4.012 -0.003 44.681", "Ga -0.001 4.010 44.679", "As 2.003 -0.003 46.088", "As 6.018 4.010 46.088", "As 6.021 -0.003 46.088", "As 2.007 4.010 46.088", "Ga 2.005 2.004 47.498", "Ga 6.019 6.017 47.498", "Ga 2.005 6.017 47.498", "Ga 6.019 2.004 47.498", "As 4.012 1.999 48.908", "As -0.001 6.012 48.908", "As 4.012 6.023 48.908", "As -0.001 2.010 48.909", "Ga -0.001 -0.002 50.306", "Ga 4.012 4.011 50.306", "Ga 4.012 -0.002 50.331", "Ga -0.001 4.011 50.331", "As 1.991 -0.002 51.730", "As 6.005 4.012 51.730", "As 6.033 -0.002 51.730", "As 2.020 4.012 51.730", "Ga 2.006 2.005 53.140", "Ga 6.019 6.019 53.140", "Ga 2.006 6.019 53.140", "Ga 6.019 2.005 53.140", "As 4.012 1.997 54.551", "As -0.001 6.010 54.551", "As 4.012 6.029 54.551", "As -0.001 2.015 54.551", "Ga -0.001 0.000 56.002", "Ga 4.013 4.013 56.002", "Ge 4.013 -0.001 56.023", "Ge -0.001 4.013 56.023", "H -0.001 1.097 26.994"]}, "notes_on_the_results": {"warnings": ["At the interface, r²SCAN on the relaxations' k-mesh put a site with H as an interstitial 0.10 eV under the main one. It gave no result on the finer mesh, so the main values may not be those of the lowest site."]}, "run_times": ["r²SCAN relaxation in our DFT code, 28 runs (160 to 161 atoms): 316 to 1,270 s each on 16 vCPUs (AMD EPYC).", "search of the dopant's sites with the learned potential PET-MAD (160 atoms): 363 s on 16 vCPUs (AMD EPYC).", "r²SCAN single point in our DFT code, 9 runs (2 to 161 atoms): 6 to 191 s each on 16 vCPUs (AMD EPYC).", "r²SCAN relaxation in our DFT code, 11 runs (161 to 321 atoms): 435 to 1,771 s each on 32 vCPUs (AMD EPYC).", "r²SCAN single point in our DFT code, 14 runs (160 to 161 atoms): 383 to 740 s each on 32 vCPUs (AMD EPYC).", "run in our DFT code that needed a larger machine, 2 runs (161 atoms): 1,407 to 1,432 s each on 60 vCPUs (Intel Xeon).", "HSE06 single point in our DFT code, 8 runs (160 to 161 atoms): 139 to 209 s each on 32 vCPUs (AMD EPYC, Intel Xeon).", "r²SCAN single point in our DFT code, 4 runs (320 to 321 atoms): 703 to 806 s each on 60 vCPUs (Intel Xeon).", "r²SCAN band edges of a bulk crystal in our DFT code, 4 runs (2 atoms): 4 to 8 s each on 16 vCPUs (AMD EPYC).", "HSE06 band edges of a bulk crystal in our DFT code, 2 runs (2 atoms): 6 to 7 s each on 16 vCPUs (AMD EPYC)."]}